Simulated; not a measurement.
{"fragment": "Al(CH2CHCH2)I", "formula": "AlC3H5I", "face": "CoAl(110)", "about": "Part of a network of reactions for the thermal atomic layer deposition of CoAl on itself. The slab was cut from the crystal at rev-vdW-DF2's lattice (a = 2.839 Å), and is 6.2 Å thick, with its lowest 50% of atoms held and Al and Co outermost. It's the face that NiAl and RhAl have lowest in rev-vdW-DF2, and its surface energy is 5% above that of CoAl's own lowest, (210), at the middle of the film's range of chemical potentials. In rev-vdW-DF2's tests of this slab with Cl, CO and an adatom, a finer k-mesh than the energies' moved an energy of adsorption by up to 0.02 eV (0.8%), a wider cell (where the site was the same) by 0.006 eV (0.3%), and more held layers by 0.04 eV (1.9%), where the percentages are of those energies' mean size. The clean slab has no moment in rev-vdW-DF2, but r²SCAN+rVV10 has a magnetic state that is 41 meV an atom lower, which isn't used.", "method": "Plane-wave PAW DFT. rev-vdW-DF2 made the structures and vibrations, from starts that learned potentials proposed, and r²SCAN+rVV10, optB88-vdW and RPBE are single points on those structures. optB88-vdW is close kin to rev-vdW-DF2, so their agreement shows little, and RPBE has no dispersion, so it binds large fragments too weakly. A star marks what is adsorbed. Each fragment is alone in its cell on a clean face, where a film that grows is crowded and rough. Energies are electronic, with no zero-point energy unless they say so. The slab is Al32Co32, with its lowest 32 atoms held, in a cell of 0.91 nm² by 22.5 Å, with a dipole correction. Its k-mesh is 2×2 shifted for structures and 3×3 shifted for energies, which are extrapolated from a Gaussian smearing of 0.2 eV. Each energy had a search for lower electronic states. rev-vdW-DF2's also tested for a magnet, and the other methods have spin only where it found one. Free molecules and solids were relaxed in rev-vdW-DF2 too, in cells and meshes of their own, and each method has one cutoff for them and the slab. Atoms count as bonded within 1.22 times the sum of their covalent radii plus 0.1 Å, and hollows of different stacking aren't told apart. Wavenumbers are with the slab held still, so by the reduced mass the stretch of a bond to one of its atoms is too low, by up to about half where that atom is much the lighter.", "search": "The learned potential PET-MAD relaxed 112 starts, which were made by docking it at random sites. It then tried 96 changes to the lowest. Another learned potential relaxed 144 more starts. DFT relaxed 6 of the proposed structures.", "known_errors": ["Against 9 binding energies of H, O and small molecules on Ru, Rh and Ir, derived from measurements, the mean absolute error was 0.33 eV (29% of the mean size) in rev-vdW-DF2, 0.49 (43%) in r²SCAN+rVV10, 0.33 (29%) in optB88-vdW and 0.29 (25%) in RPBE. In rev-vdW-DF2, all of them were too strong. RPBE's error is mostly that of NH₃ and two alkanes, which it binds too weakly or not at all. In rev-vdW-DF2, 7 differences between them of over 0.2 eV (0.61 on average) were 25% off, and 100% had the right sign. So rev-vdW-DF2 missed our pass mark (0.2 eV and 25%, with differences under 50% off and 85% right in sign). Trends between faces are barely tested. No measured case had a halogen, a precursor or a large ligand, or was on Mo or a compound.", "In all 26 whole reactions that were checked against tabulated enthalpies (of metal halides, carbonyls and RuO₄), all four methods put the way from the gaseous precursor to the film too far uphill, by a mean 1.6 to 1.9 eV a molecule (47% to 57% of the mean size). Their spread doesn't show this error, and how it's shared among the steps is unknown.", "A random 75 early fragments were searched again, about three times as hard and from another seed. In rev-vdW-DF2 that found a state over 0.1 eV lower (3% of a mean formation energy) in 6 of them, by at most 0.8 eV. The larger ones among them had had about 50 to 65 starts on PET-MAD, where later ones have 112."], "first_starts_that_became_something_else_on_PET-MAD": {"Al(CH2CHCH2)* + I*": 69, "AlI* + CH2CHCH2*": 3, "Al(CH2CHCH)I* + H*": 2}, "formation_energy_eV": {"reaction": "Al(solid) + 3 CH4(g) + HI(g) → Al(CH2CHCH2)I* + 4 H2(g)", "rev-vdW-DF2": -0.47, "r²SCAN+rVV10": -0.48, "optB88-vdW": -0.46, "RPBE": 1.25, "range": "1.73 eV, 260% of their mean size (0.02 eV without RPBE)", "signs": "differ, but only by RPBE's"}, "in_rev-vdW-DF2": {"bonded": "Al to 2 Al and 1 Co; C to 1 Co; C to 1 Al and 2 Co; H to 1 Co; I to 1 Co", "bonds_to_the_slab_Å": {"Al1–Co(s)": [2.21], "Al1–Al(s)": [2.99, 3.0], "C5–Co(s)": [2.1], "C7–Co(s)": [2.07, 2.19], "C7–Al(s)": [2.34], "H9–Co(s)": [1.76], "I10–Co(s)": [2.72]}, "own_bonds_Å": {"Al1–C2": 1.99, "C2–C5": 1.51, "C5–C7": 1.45, "C7–H9": 1.17, "Al1–I10": 2.81}, "bader_charge_e": 0.07, "bader_charges_e": {"Al1": 1.78, "C2": -0.64, "C5": -0.13, "C7": -0.44, "I10": -0.54}, "work_function_eV": {"clean": 5.0, "with_it": 4.3}, "d_band_centre_of_the_bonded_atoms_when_clean_eV": -0.72, "largest_move_of_a_slab_atom_Å": 0.25, "wavenumbers_cm-1": "32 52 69 88 136 145 222 241 296 353 414 454 598 639 746 825 906 1007 1035 1108 1141 1177 1296 1361 1375 2250 2861 2920 2967 2997", "poses_and_their_eV_above_it_on_the_structures_mesh": [["Al to 2 Al and 1 Co; C to 1 Co; C to 1 Al and 2 Co; H to 1 Co; I to 1 Co", 0.0], ["Al to 2 Al and 2 Co; I to 2 Al and 2 Co", 0.08], ["Al to 2 Al and 2 Co; C to 1 Al and 2 Co; H to 1 Co; C to 1 Co; I to 2 Al and 2 Co", 0.1], ["Al to 1 Al and 2 Co; C to 1 Al and 2 Co; H to 1 Co; C to 1 Co; I to 1 Al and 1 Co", 0.12], ["Al to 2 Al and 2 Co; C to 1 Al and 2 Co; H to 1 Co; C to 1 Co", 0.13], ["Al to 2 Al and 2 Co; C to 1 Co (×2); I to 2 Al and 2 Co", 0.22]], "structure_Å": "Al1 0.00 0.00 1.92; C2 0.86 1.39 3.05; H3 0.07 2.13 3.28; H4 1.32 1.06 3.99; C5 1.88 1.97 2.09; H6 2.89 1.59 2.27; C7 1.81 3.34 1.59; H8 1.03 3.95 2.10; H9 2.82 3.91 1.67; I10 -1.59 -2.21 2.63; Al(s) -1.09 1.96 -0.06; Al(s) 2.23 -0.38 -0.05; Co(s) -0.21 -0.32 -0.26; Co(s) 1.43 2.02 0.04; Al(s) 0.48 4.31 -0.08; Co(s) 2.99 4.16 -0.07; Co(s) -1.85 -2.63 -0.04"}, "run_times": ["a search for a fragment's poses with the learned potential PET-MAD (74 atoms): 827 s on 16 vCPUs (AMD EPYC).", "relaxations with a learned potential, and not DFT (74 atoms): 33 s on one shared H100.", "rev-vdW-DF2 relaxation of a slab, 7 runs (64 to 74 atoms): 17 to 117 s each on 16 vCPUs (AMD EPYC, Intel Xeon).", "rev-vdW-DF2 single point on a slab, with a search for lower electronic states, 4 runs (64 to 74 atoms): 11 to 485 s each on 16 vCPUs (AMD EPYC).", "r²SCAN+rVV10 single point on a slab, with a search for lower electronic states, 2 runs (64 to 74 atoms): 62 to 127 s each on 16 vCPUs (AMD EPYC).", "optB88-vdW single point on a slab, with a search for lower electronic states, 2 runs (64 to 74 atoms): 23 to 57 s each on 16 vCPUs (AMD EPYC).", "RPBE single point on a slab, with a search for lower electronic states, 2 runs (64 to 74 atoms): 15 to 23 s each on 16 vCPUs (AMD EPYC).", "rev-vdW-DF2 force constants of an adsorbate by finite differences in the DFT code, 2 runs (74 atoms): 427 to 446 s each on 16 vCPUs (AMD EPYC)."]}